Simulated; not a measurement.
{"formula": "W2TeSe2S", "space_group": "P3m1", "property": "electric field gradients and quadrupole couplings", "method": {"name": "r²SCAN+rVV10", "program": "dft", "known_error": "In our tests on 74 crystals, 83 quadrupole couplings of various elements lay typically 10% from the measured ones, and within 25% four times in five, though small ones can be far off."}, "notes": ["The gradients are for atoms at rest. Vzz is the tensor's principal value of largest size. A coupling is the size of eQVzz/h, for the isotope's tabulated quadrupole moment Q (Stone, IAEA, INDC(NDS)-0833, 2021). A site's number counts its element's sites in the structure's order.", "Spin–orbit coupling is left out, which can move the gradients at and beside W and Te. In our tests it moved some heavy elements' by next to nothing, and Bi's in Bi₂Se₃ by over half.", "We haven't compared a gradient at W1, W2, W3 and W4 with measurement, so the known error doesn't cover it."], "caution": "The crystal's structure or ground state is in some doubt; see the notes after the results.", "structure": {"cell": {"a": 3.318, "c": 26.561}, "sites": [["W", "1a", 0, 0, 0], ["W", "1a", 0, 0, 0.4857], ["W", "1b", "1/3", "2/3", 0.2388], ["W", "1b", "1/3", "2/3", 0.7471], ["Te", "1a", 0, 0, 0.6759], ["Te", "1a", 0, 0, 0.8183], ["Se", "1a", 0, 0, 0.1763], ["Se", "1a", 0, 0, 0.3012], ["Se", "1b", "1/3", "2/3", 0.4232], ["Se", "1b", "1/3", "2/3", 0.5481], ["S", "1b", "1/3", "2/3", 0.057], ["S", "1b", "1/3", "2/3", 0.9429]], "relaxed_in": "r²SCAN+rVV10", "starting_structure": "a calculated one from the Alexandria database"}, "values": {"sites": {"W1": {"Vzz_1e21_V_per_m2": -20.1, "asymmetry": 0.0}, "W2": {"Vzz_1e21_V_per_m2": -17.9, "asymmetry": 0.0}, "W3": {"Vzz_1e21_V_per_m2": -18.0, "asymmetry": 0.0}, "W4": {"Vzz_1e21_V_per_m2": -8.53, "asymmetry": 0.0}, "Te1": {"Vzz_1e21_V_per_m2": -13.9, "asymmetry": 0.0}, "Te2": {"Vzz_1e21_V_per_m2": -14.1, "asymmetry": 0.0}, "Se1": {"Vzz_1e21_V_per_m2": -8.89, "asymmetry": 0.0}, "Se2": {"Vzz_1e21_V_per_m2": -8.76, "asymmetry": 0.0}, "Se3": {"Vzz_1e21_V_per_m2": -8.79, "asymmetry": 0.0}, "Se4": {"Vzz_1e21_V_per_m2": -8.48, "asymmetry": 0.0}, "S1": {"Vzz_1e21_V_per_m2": -6.03, "asymmetry": 0.0, "Vzz_axis": "along c", "isotope": "33S", "quadrupole_coupling_size_MHz": 10.1, "highest_NQR_line_MHz": 5.06}, "S2": {"Vzz_1e21_V_per_m2": -5.87, "asymmetry": 0.0, "Vzz_axis": "along c", "isotope": "33S", "quadrupole_coupling_size_MHz": 9.84, "highest_NQR_line_MHz": 4.92}}}, "ground_state": {"method": "r²SCAN+rVV10", "program": "dft", "energy_above_hull_meV_per_atom": 54, "magnetic_order": "none"}, "notes_on_the_results": {"notes": ["By Löwdin's projections, S1's p orbital along the axis of Vzz holds 1.57 electrons, and the two across it 1.41 each on average; S2's p orbital along the axis of Vzz holds 1.57 electrons, and the two across it 1.41 each on average. These counts move charge from anions to cations, so they compare only between sites with like neighbours, and to about 0.03 electron. In our tests an imbalance of under 0.2 electron followed the gradient poorly.", "The remaining notes are on the crystal's structure and ground state.", "In r²SCAN+rVV10, a gap as narrow as this crystal's is often half the real one, or less.", "Spin–orbit coupling takes the ground state's density of states at the Fermi level from 0.00 to 0.03 per eV per atom."]}, "run_times": {"this_property": ["r²SCAN+rVV10 single point with electric field gradients, 2 runs (12 atoms): 20 s (441 k-points) and 37 s (900 k-points) on 16 vCPUs (AMD EPYC).", "r²SCAN+rVV10 single point (12 atoms, 441 k-points): 23 s on 16 vCPUs (AMD EPYC).", "Together these used 21 vCPU-minutes."]}}